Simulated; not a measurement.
{"formula": "Ni7Ir", "space_group": "Fm-3m", "property": "Bader charges", "method": {"name": "r²SCAN, with Bader's analysis of the density", "program": "our DFT code", "known_error": "In our tests on over 100 crystals, our DFT code's and VASP's mean charges of an element differed by 0.01 e in the median, and by about 0.3 e at most, in perchlorates, where our DFT code's match a calculation with all the electrons."}, "notes": ["A Bader charge is not an oxidation state: in a salt it's usually smaller, and in an alloy it also counts how the atoms share the space.", "Our own script averages the atoms' charges, and gives any maximum of the density on a bond between two like atoms of a non-metal or metalloid to those atoms.", "Electrons between the atoms, as in an electride, count as an atom's unless the density has a maximum there.", "The values leave out spin–orbit coupling.", "The remaining notes are on the crystal's structure and ground state.", "r²SCAN can give a metal moments that are too large, or that the real one lacks, and can choose the wrong order."], "values": {"mean_charges_e": {"Ni": 0.09, "Ir": -0.61}, "mean_basin_volumes_Å3": {"Ni": 10.5, "Ir": 15.9}}, "structure": {"cell": {"a": 7.093}, "sites": [["Ni", "4a", 0, 0, 0], ["Ni", "24d", 0, 0.25, 0.25], ["Ir", "4b", 0.5, 0.5, 0.5]], "relaxed_in": "r²SCAN", "starting_structure": "a calculated one from the Alexandria database"}, "ground_state": {"method": "r²SCAN", "program": "our DFT code", "energy_above_hull_meV_per_atom": 16, "magnetic_order": "ferromagnetic"}, "run_times": {"this_property": ["Our DFT code, r²SCAN single point with Bader charges (8 atoms, 1,024 k-points, spin-polarised): 43 s on 4 vCPUs (AMD EPYC)."]}}